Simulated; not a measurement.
{"formula": "C6H5Br3Se", "space_group": "C2/c", "property": "spin–orbit splittings at the band edges", "method": {"name": "r²SCAN with spin–orbit coupling", "program": "dft", "known_error": "In our tests on 11 semiconductors with no atom heavier than tellurium, r²SCAN's split-off energies were typically 5% under the measured ones (in Carrier and Wei, arXiv:cond-mat/0403409), while its gaps are usually too narrow, and its spin splittings have had only one test against measurement (Sakano et al., arXiv:1205.3005)."}, "notes": ["The bands, and so the gap, were made self-consistent with spin–orbit coupling, with no atom moved.", "The crystal has an inversion, which with time reversal keeps every level twofold, so no band's spins are split.", "Coordinates of k are in the reciprocal axes of the conventional cell.", "The remaining notes are on the crystal's structure and ground state.", "The gap in r²SCAN+rVV10 is typically 20 to 30% too narrow, by our tests."], "values": {"r²SCAN_gap_without_the_coupling_eV": 1.83, "r²SCAN_gap_with_the_coupling_eV": 1.79, "valence_top_at": "near k = (0.31, 0.02, 0.37)", "conduction_bottom_at": "zone-boundary point k = (0, 1, 0)", "valence_spin_splitting_meV": 0, "valence_spin_splitting_coefficient_α_eV_Å": 0, "conduction_spin_splitting_meV": 0, "conduction_spin_splitting_coefficient_α_eV_Å": 0}, "structure": {"cell": {"a": 11.316, "b": 22.264, "c": 8.004, "beta": 110.8}, "sites": [["C", "8f", 0.0459, 0.131, 0.0245], ["C", "8f", 0.054, 0.2393, 0.0231], ["C", "8f", 0.0776, 0.2418, 0.544], ["C", "8f", 0.0851, 0.1346, 0.5427], ["C", "8f", 0.1153, 0.1842, 0.0577], ["C", "8f", 0.1484, 0.1894, 0.5771], ["H", "8f", 0.0938, 0.0881, 0.0505], ["H", "8f", 0.1079, 0.2806, 0.0464], ["H", "8f", 0.125, 0.285, 0.5719], ["H", "8f", 0.2178, 0.1817, 0.1096], ["H", "8f", 0.2507, 0.1912, 0.6297], ["Se", "8f", 0.1815, 0.0607, 0.5912], ["Br", "4e", 0, 0.6197, 0.25], ["Br", "4e", 0, 0.9995, 0.25], ["Br", "8f", 0.1779, 0.4139, 0.1132], ["Br", "8f", 0.1782, 0.4144, 0.5638]], "relaxed_in": "r²SCAN+rVV10", "starting_structure": "a measured one from the Crystallography Open Database"}, "ground_state": {"method": "r²SCAN+rVV10", "program": "dft", "energy_above_hull_meV_per_atom": 134, "magnetic_order": "none"}, "notes_on_the_results": {"notes": ["Without the coupling, neither edge is a threefold level that lies clear of the other bands, so no split-off energy is given."]}, "run_times": {"this_property": ["r²SCAN single point, 2 runs (60 atoms): 10 s (12 k-points) and 21 s (48 k-points) on 16 vCPUs (AMD EPYC).", "r²SCAN single point with band energies, 3 runs (60 atoms, 12 k-points): from 36 s (bands at 59 k-points) to 42 s (bands at 44 k-points) on 16 vCPUs (AMD EPYC), summing to 2.0 min.", "r²SCAN+SOC single point with band energies (60 atoms, 12 k-points, with a search for the band edges over many further k-points): 35 s on 16 vCPUs (AMD EPYC).", "Together these used 49 vCPU-minutes."]}}